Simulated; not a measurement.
{"formula": "ZrSe3", "space_group": "P2_1/m", "property": "the gap in a hybrid whose share of exact exchange follows the crystal's screening", "method": {"name": "a dielectric-dependent hybrid, starting from the crystal as relaxed in r²SCAN+rVV10", "program": "dft", "run_in": "DD-r²SCANH with spin–orbit coupling", "in_general": "DD-r²SCANH is r²SCAN with a share 1/ε∞ of exact exchange at every range. Elements beyond Ni bring spin–orbit coupling, except beside some lanthanides. Zero-point motion, narrowing wide gaps by up to 1 eV, is omitted. Allowing for both, over 39 solids (Riemelmoser et al., 2026, Nat. Commun. 17, 8323) its mean error was 0.1 eV for gaps under 4.5 eV and 0.4 above. HSE06 rivals it only below 2 eV. The DFT code gives the permittivity and the levels, and our own scripts find the band edges among them.", "caveats": ["This hybrid has no fitted number, but its authors chose r²SCAN as its base by agreement with measured band gaps, and this crystal may have been among those compared."]}, "caution": "Some of these results are doubtful; see the notes after them.", "structure": {"cell": {"a": 5.438, "b": 3.762, "c": 9.494, "beta": 97.56}, "sites": [["Zr", "2e", 0.2144, 0.25, 0.3435], ["Se", "2e", 0.0446, 0.25, 0.8267], ["Se", "2e", 0.6141, 0.25, 0.8326], ["Se", "2e", 0.737, 0.25, 0.4456]], "relaxed_in": "r²SCAN+rVV10", "starting_structure": "a measured one from the Crystallography Open Database"}, "values": {"band_gap_by_DD-r²SCANH_in_eV": 1.07, "excess_of_the_least_direct_gap_over_the_band_gap_by_DD-r²SCANH_in_eV": 0.32, "electronic_permittivity_by_r²SCAN": 9.3}, "notes_on_the_results": {"notes": ["The DFT code calculated the crystal as relaxed in r²SCAN+rVV10, with no atom moved, in the dielectric-dependent hybrid DD-r²SCANH, which here is r²SCAN with 10.8% exact exchange at every range.", "That share is the inverse of the electronic permittivity, which by perturbation theory in r²SCAN is 9.30, the mean of the principal values 6.38, 10.29 and 11.22. One share is a rough description of screening that differs so much by direction.", "Band gap in DD-r²SCANH, with spin–orbit coupling: 1.07 eV, indirect, from Γ to the zone-boundary point k = (0.5, 0, 0). The least direct gap is 1.39 eV, at the zone-boundary point k = (0.5, 0, 0). Without the coupling the band gap is 1.14 eV. The change that the coupling makes was found on a coarser k-mesh. Here k is in the reciprocal axes of the conventional cell."]}, "run_times": {"this_calculation": ["r²SCAN DFPT permittivity and Born charges with their ground state (8 atoms, 120 k-points, 480-point k-mesh for the density and further k-points of its own for the field's response): 1.9 min on 16 vCPUs (AMD EPYC).", "r²SCAN-based global hybrid single point, 2 runs (8 atoms): 23 s (50 k-points) and 49 s (80 k-points) on 16 vCPUs.", "r²SCAN-based global hybrid single point with band energies, 2 runs (8 atoms): 73 s (50 k-points, bands at 7 k-points) and 1.8 min (80 k-points, bands at 6 k-points) on 16 vCPUs (AMD EPYC).", "r²SCAN+SOC single point with band energies (8 atoms, 72 k-points, with a search for the band edges over many further k-points): 10 s on 16 vCPUs (AMD EPYC).", "r²SCAN-based global hybrid+SOC single point with band energies (8 atoms, 50 k-points, bands at 2 k-points): 4.0 min on 16 vCPUs (AMD EPYC).", "Together these used 2.7 vCPU-hours."]}}